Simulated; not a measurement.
{"formula": "CaYCu2", "space_group": "Fm-3m", "property": "relaxed structure and formation energy", "method": {"name": "r²SCAN", "program": "dft", "known_error": "On alloys and other crystals with few anions or none in our tests, it missed measured formation enthalpies by 0.05 eV per atom and volumes by 1.5% on average. Its competing phases and elements may have used any of our builds. Put on one zero, their energies agreed within 0.13 meV per atom in nine of ten, but about one magnetic run in fifty ended in another state."}, "notes": ["A learned potential took the relaxation's first steps, and DFT finished it. No distortion of lower symmetry was looked for, except any that an order of spins or orbitals brings, so the crystal may be unstable against one.", "The hull is built from a list of measured and predicted phases of these elements, in the same method. Most of those were relaxed by a learned potential and then loosely by DFT, which in a few left the potential's cell as it was.", "In our tests the cohesive energies of 22 transition metals missed by 0.4 eV per atom on average, and a compound carries its elements' errors in proportion.", "The states at the Fermi level are averaged over about 0.1 eV.", "The formation energy is relative to fcc Ca, hcp Y (ferromagnetic in r²SCAN, unlike the real metal; the moments lower that metal by about 40 meV per Y atom) and fcc Cu.", "Our list of phases has no other structure of this formula, so none was compared."], "values": {"formation_energy_eV_per_atom": -0.093, "energy_above_hull_meV_per_atom": 91, "cohesive_energy_eV_per_atom": 3.59, "band_gap_eV": 0.0, "states_at_fermi_level_per_eV_per_atom": 0.71, "unenhanced_sommerfeld_coefficient_mJ_per_K2_per_mol_of_atoms": 1.68, "density_g_per_cm3": 5.06, "volume_Å3_per_atom": 21.03, "magnetic_order": "none", "dimensions_of_bonding": 3, "is_polar": false, "nearest_neighbours_Å": {"Ca–Cu": 3.01, "Y–Cu": 3.01}, "neighbours": {"Ca": "8 Cu at 3.01 Å and 6 Y at 3.48 Å", "Y": "8 Cu at 3.01 Å and 6 Ca at 3.48 Å", "Cu": "4 Ca at 3.01 Å, 4 Y at 3.01 Å and 6 Cu at 3.48 Å"}, "lowest_mixture_of_other_formulas": [{"formula": "Ca2Cu", "space_group": "Pnma", "share_of_atoms": 0.375, "formation_energy_eV_per_atom": -0.084, "structure_is_from": "the Materials Project"}, {"formula": "YCu2", "space_group": "Imma", "share_of_atoms": 0.375, "formation_energy_eV_per_atom": -0.244, "structure_is_from": "the Materials Project"}, {"formula": "YCu", "space_group": "Pnma", "share_of_atoms": 0.25, "formation_energy_eV_per_atom": -0.242, "structure_is_from": "the Materials Project"}], "energy_above_that_mixture_meV_per_atom": 91}, "structure": {"cell": {"a": 6.955}, "sites": [["Ca", "4a", 0, 0, 0], ["Y", "4b", 0.5, 0.5, 0.5], ["Cu", "8c", 0.25, 0.25, 0.25]], "relaxed_in": "r²SCAN", "before_relaxation": {"source": "a calculated one from the Alexandria database", "space_group": "Fm-3m", "cell": {"a": 7.001}, "sites": [["Ca", "4a", 0, 0, 0], ["Y", "4b", 0.5, 0.5, 0.5], ["Cu", "8c", 0.25, 0.25, 0.25]]}}, "notes_on_the_results": {"notes": ["No lower state came from starting with parallel or opposed spins."]}, "run_times": {"relaxation_and_ground_state": ["The learned potential PET-MAD, first guess at the structure, which DFT may not use (4 atoms): 17 s on 4 vCPUs (Intel Xeon).", "r²SCAN single point, 9 runs: from 3 s (4 atoms, 7×7×7 k-mesh, light settings) to 18 s (8 atoms, 216 k-points, spin-polarised, light settings) on 4 vCPUs (Intel Xeon), summing to 61 s.", "r²SCAN relaxation, 2 runs (4 atoms, 4 steps): 8 s (432 k-points) and 10 s (14×14×14 k-mesh) on 4 vCPUs (Intel Xeon).", "r²SCAN single point with band energies (4 atoms, 8×8×8 k-mesh, bands at 108 k-points): 10 s on 4 vCPUs (Intel Xeon).", "Together these used 7.1 vCPU-minutes."]}}